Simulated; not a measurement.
{"formula": "Ba2MgAg3Zn4", "space_group": "P-4m2", "property": "relaxed structure and formation energy", "method": {"name": "r²SCAN", "program": "dft", "known_error": "On alloys and other crystals with few anions or none in our tests, it missed measured formation enthalpies by 0.05 eV per atom and volumes by 1.5% on average. Its competing phases and elements may have used any of our builds. Put on one zero, their energies agreed within 0.13 meV per atom in nine of ten, but about one magnetic run in fifty ended in another state."}, "notes": ["A learned potential took the relaxation's first steps, and DFT finished it. No distortion of lower symmetry was looked for, except any that an order of spins or orbitals brings, so the crystal may be unstable against one.", "The hull is built from a list of measured and predicted phases of these elements, in the same method. Most of those were relaxed by a learned potential and then loosely by DFT, which in a few left the potential's cell as it was.", "In our tests the cohesive energies of 22 transition metals missed by 0.4 eV per atom on average, and a compound carries its elements' errors in proportion.", "The states at the Fermi level are averaged over about 0.1 eV.", "A label such as Ag1 counts that element's sites, in the structure's order.", "The formation energy is relative to bcc Ba, hcp Mg, fcc Ag and hcp Zn.", "Our list of phases has no other structure of this formula, so none was compared."], "values": {"formation_energy_eV_per_atom": -0.174, "energy_above_hull_meV_per_atom": 85, "cohesive_energy_eV_per_atom": 2.2, "band_gap_eV": 0.0, "states_at_fermi_level_per_eV_per_atom": 0.51, "unenhanced_sommerfeld_coefficient_mJ_per_K2_per_mol_of_atoms": 1.19, "density_g_per_cm3": 6.17, "volume_Å3_per_atom": 23.77, "magnetic_order": "none", "dimensions_of_bonding": 3, "is_polar": false, "nearest_neighbours_Å": {"Ag–Zn": 2.67, "Mg–Zn": 2.78, "Ba–Ag": 3.47}, "neighbours": {"Ba": "6 Ag (4 at 3.47 and 2 at 3.78 Å), 8 Zn (4 at 3.49 and 4 at 3.60 Å) and 2 Mg at 3.78 Å", "Mg": "4 Zn at 2.78 Å, 4 Ag at 3.19 Å and 4 Ba at 3.78 Å [distorted cuboctahedron]", "Ag1": "4 Zn at 2.78 Å, 4 Mg at 3.19 Å and 4 Ba at 3.78 Å [distorted cuboctahedron]", "Ag2": "5 Zn (4 at 2.67 and 1 at 2.79 Å) and 4 Ba at 3.47 Å", "Zn1 and Zn2": "4 Ag at 2.67 Å, 4 Zn at 3.19 Å and 4 Ba at 3.60 Å", "Zn3": "2 Mg at 2.78 Å, 3 Ag (2 at 2.78 and 1 at 2.79 Å) and 4 Ba at 3.49 Å"}, "lowest_mixture_of_other_formulas": [{"formula": "BaZn5", "space_group": "Cmcm", "share_of_atoms": 0.48, "formation_energy_eV_per_atom": -0.26, "structure_is_from": "the Materials Project"}, {"formula": "BaAg2", "space_group": "P6/mmm", "share_of_atoms": 0.33, "formation_energy_eV_per_atom": -0.291, "structure_is_from": "the Materials Project"}, {"formula": "MgAg", "space_group": "Pm-3m", "share_of_atoms": 0.12, "formation_energy_eV_per_atom": -0.211, "structure_is_from": "the Materials Project"}, {"formula": "BaMg4Ag2", "space_group": "P4_2/mnm", "share_of_atoms": 0.07, "formation_energy_eV_per_atom": -0.191, "structure_is_from": "Alexandria"}], "energy_above_that_mixture_meV_per_atom": 85}, "structure": {"cell": {"a": 4.51, "c": 11.689}, "sites": [["Ba", "2g", 0, 0.5, 0.26], ["Mg", "1a", 0, 0, 0], ["Ag", "1b", 0.5, 0.5, 0], ["Ag", "2g", 0, 0.5, 0.6225], ["Zn", "1c", 0.5, 0.5, 0.5], ["Zn", "1d", 0, 0, 0.5], ["Zn", "2g", 0, 0.5, 0.8612]], "relaxed_in": "r²SCAN", "before_relaxation": {"source": "a calculated one from the Alexandria database", "space_group": "P-4m2", "cell": {"a": 4.625, "c": 11.472}, "sites": [["Ba", "2g", 0, 0.5, 0.2597], ["Mg", "1a", 0, 0, 0], ["Ag", "1b", 0.5, 0.5, 0], ["Ag", "2g", 0, 0.5, 0.6226], ["Zn", "1c", 0.5, 0.5, 0.5], ["Zn", "1d", 0, 0, 0.5], ["Zn", "2g", 0, 0.5, 0.8622]]}}, "notes_on_the_results": {"notes": ["The BaAg₂ in the mixture lies 7 meV per atom below a measured form, which is in space group Imma (COD 2009180).", "No lower state came from starting with parallel spins."]}, "run_times": {"relaxation_and_ground_state": ["The learned potential PET-MAD, first guess at the structure, which DFT may not use (10 atoms): 17 s on 4 vCPUs (AMD EPYC).", "r²SCAN single point, 5 runs (10 atoms): from 10 s (128 k-points, light settings) to 26 s (384 k-points) on 4 vCPUs (AMD EPYC), summing to 94 s.", "r²SCAN relaxation, 2 runs (10 atoms): 13 s (192 k-points, 4 steps) and 23 s (384 k-points, 6 steps) on 16 vCPUs (AMD EPYC).", "r²SCAN single point with band energies (10 atoms, 196 k-points, bands at 111 k-points): 17 s on 16 vCPUs (AMD EPYC).", "Together these used 22 vCPU-minutes."]}}